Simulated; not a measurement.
{"formula": "C8H6ClFO3", "space_group": "P2_1", "property": "Bader charges", "method": {"name": "r²SCAN+rVV10, with Bader's analysis of the density", "program": "our DFT code", "known_error": "In our tests on over 100 crystals, our DFT code's and VASP's mean charges of an element differed by 0.01 e in the median, and by about 0.3 e at most, in perchlorates, where our DFT code's match a calculation with all the electrons."}, "notes": ["Sites are numbered by element in the order of the structure's list, and are given only where an element's atoms differ by 0.05 e or more.", "A Bader charge is not an oxidation state: in a salt it's usually smaller, and in an alloy it also counts how the atoms share the space.", "Our own script averages the atoms' charges, and gives any maximum of the density on a bond between two like atoms of a non-metal or metalloid to those atoms.", "The remaining notes are on the crystal's structure and ground state.", "In a crystal of molecules, the gap in r²SCAN+rVV10 was typically 35 to 45% narrower than by G₀W₀ in our tests."], "values": {"mean_charges_e": {"C": 0.36, "H": 0.28, "O": -1.22, "Cl": -0.22, "F": -0.69}, "charges_of_unlike_sites_e": {"C1": 0.06, "C2": 0.06, "C3": 0.57, "C4": 0.02, "C5": 0.49, "C6": 1.69, "C7": -0.01, "C8": 0.03, "C9": 1.68, "C10": 0.03, "C11": -0.01, "C12": 0.5, "C13": 0.02, "C14": 0.06, "C15": 0.06, "C16": 0.55, "H1": 0.12, "H2": 0.1, "H3": 0.09, "H4": 0.09, "H5": 0.66, "H6": 0.64, "H7": 0.67, "H8": 0.63, "H9": 0.1, "H10": 0.07, "H11": 0.09, "H12": 0.12, "O1": -1.25, "O2": -1.22, "O3": -1.19, "O4": -1.24, "O5": -1.18, "O6": -1.26}, "mean_basin_volumes_Å3": {"C": 9.3, "H": 4.7, "O": 16.7, "Cl": 29.9, "F": 16.0}}, "structure": {"cell": {"a": 7.849, "b": 7.746, "c": 13.898, "beta": 107.43}, "sites": [["C", "2a", 0.0687, 0, 0.3174], ["C", "2a", 0.0683, 0.1216, 0.3908], ["C", "2a", 0.0744, 0.9224, 0.1389], ["C", "2a", 0.0947, 0.0468, 0.2259], ["C", "2a", 0.0958, 0.2924, 0.3705], ["C", "2a", 0.1093, 0.4531, 0.9352], ["C", "2a", 0.1259, 0.2204, 0.2106], ["C", "2a", 0.1282, 0.3449, 0.2825], ["C", "2a", 0.3507, 0.0531, 0.9165], ["C", "2a", 0.4034, 0.6472, 0.7215], ["C", "2a", 0.4015, 0.7832, 0.7862], ["C", "2a", 0.4055, 0.6866, 0.6249], ["C", "2a", 0.4021, 0.9547, 0.7557], ["C", "2a", 0.4051, 0.854, 0.5903], ["C", "2a", 0.4047, 0.9868, 0.6571], ["C", "2a", 0.41, 0.1048, 0.8262], ["H", "2a", 0.0457, 0.0851, 0.4611], ["H", "2a", 0.0793, 0.7886, 0.1651], ["H", "2a", 0.1478, 0.2583, 0.1402], ["H", "2a", 0.1511, 0.4798, 0.2703], ["H", "2a", 0.1544, 0.002, 0.9626], ["H", "2a", 0.3016, 0.8756, 0.1114], ["H", "2a", 0.3552, 0.4654, 0.9437], ["H", "2a", 0.3309, 0.5954, 0.1008], ["H", "2a", 0.3193, 0.2058, 0.7863], ["H", "2a", 0.4011, 0.7539, 0.8625], ["H", "2a", 0.4033, 0.5139, 0.745], ["H", "2a", 0.4073, 0.8793, 0.5142], ["O", "2a", 0.1313, 0.5008, 0.0219], ["O", "2a", 0.1779, 0.0375, 0.8983], ["O", "2a", 0.1994, 0.9533, 0.0866], ["O", "2a", 0.2384, 0.4284, 0.8949], ["O", "2a", 0.4171, 0.6789, 0.1412], ["O", "2a", 0.4566, 0.0281, 1], ["Cl", "2a", 0.0346, 0.7855, 0.3436], ["Cl", "2a", 0.411, 0.1971, 0.6164], ["F", "2a", 0.0897, 0.4119, 0.4397], ["F", "2a", 0.4096, 0.5576, 0.561]], "relaxed_in": "r²SCAN+rVV10", "starting_structure": "a measured one from the Crystallography Open Database"}, "ground_state": {"method": "r²SCAN+rVV10", "program": "our DFT code", "energy_above_hull_meV_per_atom": 250, "magnetic_order": "none"}, "run_times": {"this_property": ["Our DFT code, r²SCAN+rVV10 single point with Bader charges (76 atoms, 60 k-points): 88 s on 16 vCPUs (Intel Xeon)."]}}